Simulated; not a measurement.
{"formula": "LaZrCu10", "space_group": "Pmmm", "property": "electric field gradients and quadrupole couplings", "method": {"name": "r²SCAN", "program": "dft", "known_error": "In our tests on 74 crystals, 83 quadrupole couplings of various elements lay typically 10% from the measured ones, and within 25% four times in five, though small ones can be far off."}, "notes": ["The gradients are for atoms at rest. Vzz is the tensor's principal value of largest size. A coupling is the size of eQVzz/h, for the isotope's tabulated quadrupole moment Q (Stone, IAEA, INDC(NDS)-0833, 2021). A site's number counts its element's sites in the structure's order."], "caution": "Some of these results are doubtful; see the notes after them.", "structure": {"cell": {"a": 4.053, "b": 4.976, "c": 8.663}, "sites": [["La", "1a", 0, 0, 0], ["Zr", "1g", 0, 0.5, 0.5], ["Cu", "1d", 0.5, 0, 0.5], ["Cu", "1f", 0.5, 0.5, 0], ["Cu", "2q", 0, 0, 0.3434], ["Cu", "2r", 0, 0.5, 0.1809], ["Cu", "4v", 0.5, 0.2571, 0.2629]], "relaxed_in": "r²SCAN", "starting_structure": "a calculated one from the Alexandria database"}, "values": {"sites": {"La": {"Vzz_1e21_V_per_m2": 10.7, "asymmetry": 0.21, "isotope": "139La", "quadrupole_coupling_size_MHz": 53.1, "highest_NQR_line_MHz": 11.3}, "Zr": {"Vzz_1e21_V_per_m2": 6.0, "asymmetry": 0.47, "isotope": "91Zr", "quadrupole_coupling_size_MHz": 25.5, "highest_NQR_line_MHz": 7.37}, "Cu1": {"Vzz_1e21_V_per_m2": 2.53, "asymmetry": 0.74, "Vzz_axis": "along b", "isotope": "63Cu", "quadrupole_coupling_size_MHz": 13.4, "highest_NQR_line_MHz": 7.31}, "Cu2": {"Vzz_1e21_V_per_m2": 6.82, "asymmetry": 0.48, "Vzz_axis": "along b", "isotope": "63Cu", "quadrupole_coupling_size_MHz": 36.3, "highest_NQR_line_MHz": 18.8}, "Cu3": {"Vzz_1e21_V_per_m2": -4.27, "asymmetry": 0.49, "Vzz_axis": "along a", "isotope": "63Cu", "quadrupole_coupling_size_MHz": 22.7, "highest_NQR_line_MHz": 11.8}, "Cu4": {"Vzz_1e21_V_per_m2": -4.06, "asymmetry": 0.22, "Vzz_axis": "along a", "isotope": "63Cu", "quadrupole_coupling_size_MHz": 21.6, "highest_NQR_line_MHz": 10.9}, "Cu5": {"Vzz_1e21_V_per_m2": 4.52, "asymmetry": 0.41, "Vzz_axis": "at 60° to its shortest bond (to Cu)", "isotope": "63Cu", "quadrupole_coupling_size_MHz": 24.0, "highest_NQR_line_MHz": 12.3}}}, "ground_state": {"method": "r²SCAN", "program": "dft", "energy_above_hull_meV_per_atom": 44, "magnetic_order": "none"}, "notes_on_the_results": {"notes": ["By Löwdin's projections, Cu2's d orbitals hold 9.75 electrons, and dxy + dx²−y² − (dxz + dyz)/2 − dz² is +0.01, with z along the axis of Vzz; Cu3's d orbitals hold 9.73 electrons, and dxy + dx²−y² − (dxz + dyz)/2 − dz² is −0.02, with z along the axis of Vzz; Cu5's d orbitals hold 9.76 electrons, and dxy + dx²−y² − (dxz + dyz)/2 − dz² is 0.00, with z along the axis of Vzz. These counts move charge from anions to cations, so they compare only between sites with like neighbours, and to about 0.03 electron. A positive imbalance makes Vzz more positive, but uneven p orbitals, which aren't counted, often outweigh it.", "At La and Zr, a coarser mesh of k-points may change the gradient by up to a quarter, or by 0.04 × 10²¹ V/m² where it is small."]}, "run_times": {"this_property": ["r²SCAN single point with electric field gradients (12 atoms, 990 k-points): 30 s on 16 vCPUs (AMD EPYC).", "r²SCAN single point with electric field gradients (12 atoms, 504 k-points): 1.8 min on 4 vCPUs (Intel Xeon).", "r²SCAN single point (12 atoms, 504 k-points): 2.4 min on 4 vCPUs (Intel Xeon).", "Together these used 25 vCPU-minutes."]}}